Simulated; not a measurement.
{"formula": "CH6BeCl3P", "space_group": "Pc", "property": "orbital make-up of the electronic states", "method": {"name": "r²SCAN+rVV10, with Löwdin's projections of the states", "program": "our DFT code", "known_error": "In our tests on 61 crystals, our DFT code and VASP agreed within 0.05 eV on a centre and 1 point on a share nine times in ten, but another choice of orbitals often changes a share by 10 to 60% of itself, and typically moves a centre by 0.1 eV, or by 0.3 for an early metal's d and 0.7 for a metal's p."}, "notes": ["Our DFT code projects the states on free atoms' orbitals, made orthogonal by Löwdin's method, and our own script averages over energy, so counts and shares are approximate.", "A shell's centre is the mean energy of the middle 80% of its filled states, over all its element's atoms, and its marks are the means around their 10% and 90% points. Its count includes its share of the bonds, so a formally empty shell has one too.", "Energies are from the valence-band top, and states are counted down to −12 eV, or −17 for C 2p, P 3p and Cl 3p. A shell may have gaps between its marks, so its centre is a mean and needn't be a level. Weight in a distant band can pull a mark far out, and the centre too.", "The shares of the highest filled and the lowest empty state are means over any states that are degenerate with them. Those within 0.3 eV can differ, since a flatter band nearby can outweigh that state.", "The remaining notes are on the crystal's structure and ground state.", "The gap in r²SCAN+rVV10 is typically 20 to 30% too narrow, by our tests."], "caution": "Some of these results are doubtful; see the notes after them.", "structure": {"cell": {"a": 7.474, "b": 5.645, "c": 16.651, "beta": 110.14}, "sites": [["Be", "2a", 0, 0.1747, 0], ["Be", "2a", 0.2564, 0.3239, 0.6281], ["C", "2a", 0.4789, 0.0546, 0.338], ["C", "2a", 0.784, 0.3142, 0.2011], ["P", "2a", 0.4892, 0.1049, 0.4452], ["P", "2a", 0.8608, 0.4424, 0.7725], ["H", "2a", 0.0203, 0.4976, 0.3428], ["H", "2a", 0.3315, 0.0266, 0.2971], ["H", "2a", 0.3788, 0.3027, 0.4479], ["H", "2a", 0.4181, 0.0877, 0.977], ["H", "2a", 0.534, 0.2098, 0.3156], ["H", "2a", 0.5632, 0.1013, 0.8372], ["H", "2a", 0.6577, 0.3658, 0.1478], ["H", "2a", 0.6752, 0.1522, 0.4989], ["H", "2a", 0.7182, 0.3823, 0.8052], ["H", "2a", 0.7497, 0.167, 0.2355], ["H", "2a", 0.898, 0.2639, 0.1778], ["H", "2a", 0.9037, 0.2447, 0.7327], ["Cl", "2a", 0.0053, 0.0017, 0.3965], ["Cl", "2a", 0.0324, 0.076, 0.5965], ["Cl", "2a", 0.2243, 0.4147, 0.033], ["Cl", "2a", 0.2577, 0.4725, 0.7353], ["Cl", "2a", 0.4964, 0.1615, 0.6358], ["Cl", "2a", 0.7618, 0.3563, 0.9826]], "relaxed_in": "r²SCAN+rVV10", "starting_structure": "a calculated one from the Alexandria database"}, "values": {"filled_shells": {"C 2p": {"electrons_per_atom": 3.6, "centre_eV": -4.0, "lower_mark_eV": null, "upper_mark_eV": -2.9}, "P 3p": {"electrons_per_atom": 2.9, "centre_eV": null, "lower_mark_eV": null, "upper_mark_eV": -3.1}, "H 1s": {"electrons_per_atom": 0.8, "centre_eV": -4.76, "lower_mark_eV": -9.7, "upper_mark_eV": -3.1}, "Cl 3p": {"electrons_per_atom": 5.5, "centre_eV": -1.09, "lower_mark_eV": -3.2, "upper_mark_eV": -0.1}}, "shares_within_0.3_eV_of_the_valence_band_top_percent": {"Cl 3p": 97, "C 2p": 1, "H 1s": 1, "the rest": 1}, "shares_within_0.3_eV_of_the_conduction_band_bottom_percent": {"H 1s": 30, "P 3p": 20, "Cl 3p": 2, "C 2p": 1, "the rest": 47}, "shares_of_the_highest_filled_state_percent": {"Cl 3p": 97, "C 2p": 1, "H 1s": 1, "the rest": 1}, "shares_of_the_lowest_empty_state_percent": {"H 1s": 33, "P 3p": 15, "Cl 3p": 1, "C 2p": 1, "the rest": 50}}, "ground_state": {"method": "r²SCAN+rVV10", "program": "our DFT code", "energy_above_hull_meV_per_atom": 0, "magnetic_order": "none"}, "notes_on_the_results": {"notes": ["Part of P 3p lies far down, among the s bands, which pull its lower mark down to −7.3 eV, and can pull its centre too, which comes out at −4.57 eV, so neither is given as a value.", "Part of C 2p lies far down, among the s bands, which pull its lower mark down to −6.0 eV, so that isn't given as a value.", "The rest of the states lies in shells that aren't named, such as most elements' outer s, or in no orbital, as between the atoms. At the conduction-band bottom it is so large that the named shells are a poor description.", "The remaining notes are on the crystal's structure and ground state.", "The crystal's relaxation began in space group P1 with 48 atoms in the primitive cell, and ended within 0.03 Å of the higher symmetry of space group Pc."]}, "run_times": {"this_property": ["Our DFT code, r²SCAN+rVV10 single point with density of states (48 atoms, 60 k-points, 320-point k-mesh for the density of states): 5.7 min on 16 vCPUs (Intel Xeon)."]}}